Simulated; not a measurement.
{"formula": "CePuIr2P2", "space_group": "P-3m1", "property": "magnetic ground state among collinear orders", "method": {"name": "r²SCAN", "program": "dft", "known_error": "On compounds of Ce, Yb and the actinides in our tests, it told rightly whether a magnet has a net moment or is an antiferromagnet in 29 of 41, and gave moments to 30 of 43 that have no magnetic order."}, "notes": ["The moments are spins alone, and a site's is that within a sphere whose radius is about 0.4 of its atom's shortest bond.", "The values with spin–orbit coupling rest on a further run, with no atom moved and the spins started along c. All the others leave it out. A small change in an actinide's spin doesn't show that the coupling matters little.", "r²SCAN leaves the 4f electron of trivalent Ce at the Fermi level, which can make an insulator a metal. A partly filled 4f shell has several states in r²SCAN, and a calculation can end in one that is up to 0.1 eV per atom above the lowest.", "A partly filled 5f shell has several states in r²SCAN, and a calculation can end in one that is up to 0.1 eV per atom above the lowest, with another gap and another ranking of the magnetic orders. In our tests, r²SCAN's volumes for metals with moments on plutonium ran from 6% too small to 10% too large.", "The moments on plutonium are the spins alone, without the orbital moment, which opposes the spin and is usually as large or larger. The real moments on plutonium, and their order, may be quite different, and in many such metals they vanish. With five 5f electrons plutonium's real moment is about 1 μB at most, and with six it is zero, so a larger spin here doesn't mean a larger real moment.", "The fillings of the 5f orbitals in these states weren't compared, so some of the difference between them may not be a coupling of the spins.", "DFT can miss strong correlation in the 5f bands of plutonium, so the real states at the Fermi level may be quite different.", "r²SCAN can give a metal moments that are too large, or that the real one lacks, and can choose the wrong order.", "The moment on Ce is the spin alone, without the orbital moment, which opposes the spin and is usually larger."], "caution": "Some of these results are doubtful; see the notes after them.", "values": {"magnetic_order": "antiferromagnetic", "kind_of_order_is_decided_in_this_method": true, "net_moment_μB_per_formula_unit": 0.0, "site_moments_μB": {"Ce": [0.52, -0.52], "Pu": [4.59, -4.59]}, "with_spin_orbit": {"sizes_of_spin_moments_μB": {"Ce": 0.45, "Pu": 4.31}}, "without_it_on_the_same_k_points": {"sizes_of_spin_moments_μB": {"Ce": 0.52, "Pu": 4.59}}, "list_of_orders": [{"order": "the ground state's order (spins opposed in 2/3 of the Pu–Pu pairs at 4.07 Å, 2/3 at 7.06 Å and all of the Ce–Pu pairs at 3.99 Å)", "energy_meV_per_magnetic_atom": -33}, {"order": "spins opposed in 2/3 of the Pu–Pu pairs at 4.07 Å, 2/3 at 7.06 Å and half of the Ce–Pu pairs at 3.99 Å", "energy_meV_per_magnetic_atom": -27}, {"order": "spins opposed in 2/3 of the Pu–Pu pairs at 4.07 Å, 1/3 at 7.06 Å and all of the Ce–Pu pairs at 3.99 Å", "energy_meV_per_magnetic_atom": -19.1}, {"order": "parallel spins (0.4 μB on Ce)", "energy_meV_per_magnetic_atom": 0}]}, "structure": {"cell": {"a": 4.073, "c": 7.965}, "sites": [["Ce", "1a", 0, 0, 0], ["Pu", "1b", 0, 0, 0.5], ["Ir", "2d", "1/3", "2/3", 0.2687], ["P", "2d", "1/3", "2/3", 0.7649]], "relaxed_in": "r²SCAN", "starting_structure": "a calculated one from the Alexandria database"}, "ground_state": {"method": "r²SCAN", "program": "dft", "energy_above_hull_meV_per_atom": 9}, "notes_on_the_results": {"notes": ["By their coarse meshes of k-points, the list's energies can be several meV off.", "Pu spins are opposed in 2/3 of the Pu–Pu pairs at 4.07 Å. Ce spins are opposed in 2/3 of the Ce–Ce pairs at 4.07 Å. The spins form alternating (012) layers, 2.6 Å apart.", "This is the lowest state found from seven collinear starts. The list's distances and energies, per Ce or Pu atom, are from rougher runs with fewer k-points, on the structure to which parallel spins first relaxed. With the two compared states relaxed and with the full k-points, this state lies 23 meV per Ce or Pu atom below parallel spins. The list leaves out further states, from +3.2 up.", "Parallel spins gain 15.9 meV per Ce or Pu atom by a distortion that changes the crystal's symmetry, to which an opposed order led, and the comparison allows for that. Much of that gain may come from another filling of the f orbitals, and not from the atoms' moves.", "In its magnetic order, a distortion strains the crystal by up to 1.2% and shifts atoms by up to 0.04 Å, which is averaged out in the structure that is given."]}}